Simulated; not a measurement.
{"formula": "InAl7N8", "space_group": "Cm", "property": "core-level shift in X-ray photoemission", "of": {"line": "In 3d", "reference": "indium, in space group 139"}, "method": {"name": "r²SCAN without spin–orbit coupling, with a core electron taken out of one atom in a supercell of 64 atoms, and the valence electrons relaxed (ΔSCF). Our own script subtracts the reference crystal's result", "program": "VASP 6.6.1, with our DFT code and pydefect 0.10.1 for a charged supercell's images", "known_error": "In our tests on 31 lines of mostly covalent crystals with a gap and no oxygen or halogen, it missed the measured shifts by 0.3 eV on average, usually too high, and by about 0.9 in diamond, AlN and ZnS, while in ionic oxides most shifts were about 1 eV too high."}, "notes": ["The hole leaves the supercell charged. The screening part includes a correction of +0.52 eV for its periodic images, with the electrons' permittivity of 4.4 to 4.6 that our DFT code gives in r²SCAN.", "Counted from the valence band's top, as the known error's measurements of such crystals are too, a shift tells as much of that top as of the atom's charge. Counted from the Fermi level, as most spectra are, the line would lie higher by up to that top's real distance from the conduction band. The top is r²SCAN's, whose error differs between kinds of state, so a small shift between two crystals with unlike tops may be the functional's.", "A positive shift is a higher binding energy than the reference's. The initial-state part is from the level's depth in the ground state, and the screening part is positive where the hole is screened less well than in the reference. Satellites, vibrations and surfaces are left out.", "The level's depth is from the crystal's own cell, and the screening part from two runs of the supercell with the same settings, with the hole and without. There the hole's atom is a species of its own, and the others may have softer PAW files.", "The reference was calculated at its measured structure.", "The remaining notes are on the crystal's structure and ground state.", "The gap in r²SCAN is typically 20 to 30% too narrow, by our tests."], "values": {"binding_energy_from_the_valence_band_top_eV": 442.52, "binding_energy_shift_eV": -1.38, "initial_state_part_eV": -2.72, "screening_part_eV": 1.34, "counted_from": "the valence band's top", "reference_counted_from": "the Fermi level"}, "structure": {"cell": {"a": 10.17, "b": 6.314, "c": 7.463, "beta": 132.77}, "sites": [["In", "2a", 0, 0, 0], ["Al", "2a", 0.0872, 0, 0.6678], ["Al", "2a", 0.5007, 0, 0.0077], ["Al", "2a", 0.5767, 0, 0.6676], ["Al", "4b", 0.2497, 0.2528, 0.5039], ["Al", "4b", 0.3372, 0.2498, 0.1753], ["N", "2a", 0.2086, 0, 0.0022], ["N", "2a", 0.277, 0, 0.6696], ["N", "2a", 0.6919, 0, 0.0059], ["N", "2a", 0.7505, 0, 0.6437], ["N", "4b", 0.0273, 0.2674, 0.1858], ["N", "4b", 0.4389, 0.2528, 0.5055]], "relaxed_in": "r²SCAN", "starting_structure": "an ordered model of a disordered alloy, made by putting other elements into a structure from the Materials Project or the Crystallography Open Database and relaxing it with the learned potential PET-OMat"}, "ground_state": {"method": "r²SCAN", "program": "our DFT code", "energy_above_hull_meV_per_atom": 46, "magnetic_order": "none"}, "run_times": {"this_property": ["Our DFT code, r²SCAN DFPT permittivity and Born charges with their ground state (16 atoms, 63 k-points, further k-points of its own for the field's response): 12 s on 16 vCPUs (AMD EPYC).", "pydefect, image-charge correction: 2 s on 4 vCPUs (AMD EPYC).", "Its runs, timed or not, include those on its reference."]}}